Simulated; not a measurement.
{"formula": "Zr2Co3Ge", "space_group": "R-3m", "property": "relaxed structure and formation energy", "method": {"name": "r²SCAN", "program": "dft", "known_error": "On alloys and other crystals with few anions or none in our tests, it missed measured formation enthalpies by 0.05 eV per atom and volumes by 1.5% on average. Its competing phases and elements may have used any of our builds. Put on one zero, their energies agreed within 0.13 meV per atom in nine of ten, but about one magnetic run in fifty ended in another state."}, "notes": ["A learned potential took the relaxation's first steps, and DFT finished it. No distortion of lower symmetry was looked for, except any that an order of spins or orbitals brings, so the crystal may be unstable against one.", "The hull is built from a list of measured and predicted phases of these elements, in the same method. Most of those were relaxed by a learned potential and then loosely by DFT, which in a few left the potential's cell as it was.", "In our tests the cohesive energies of 22 transition metals missed by 0.4 eV per atom on average, and a compound carries its elements' errors in proportion.", "The states at the Fermi level are averaged over about 0.1 eV.", "The formation energy is relative to ω-Zr (lower in r²SCAN than its usual form), ferromagnetic fcc Co (lower in r²SCAN than its usual form) and diamond Ge.", "r²SCAN puts the magnetic metals Cr, Fe and Co too low in energy beside many of their compounds, so one that has been made can seem unstable, most of all where that element is among its competing phases. In our tests, the formation energies of CoSb, Co₂P, Zr₂Co, HfCo₂, FeGe, FeSi and Cr₃Si lay about 0.1 to 0.2 eV per atom above measured ones, but those of Pt's alloys with Cr or Fe (CrPt₃, FePt, FePt₃ and Fe₃Pt) lay about as far below."], "values": {"formation_energy_eV_per_atom": -0.35, "energy_above_hull_meV_per_atom": 119, "cohesive_energy_eV_per_atom": 5.26, "band_gap_eV": 0.0, "states_at_fermi_level_per_eV_per_atom": 0.62, "unenhanced_sommerfeld_coefficient_mJ_per_K2_per_mol_of_atoms": 1.46, "density_g_per_cm3": 8.52, "volume_Å3_per_atom": 14.02, "magnetic_order": "none", "list_of_orders": [{"order": "spins opposed in 2/3 of the Co–Co pairs at 4.83 Å (0.6 μB on only 1/3 of the Co)", "energy_meV_per_magnetic_atom": -2.4}, {"order": "spins opposed in 2/3 of the Co–Co pairs at 2.50 Å, 2/3 at 4.13 Å and none at 4.83 Å (0.3 μB on Co)", "energy_meV_per_magnetic_atom": -0.3}, {"order": "spins opposed in all of the Co–Co pairs at 2.50 Å, all at 4.13 Å and 1/3 at 4.83 Å (0.4 μB on only 2/3 of the Co)", "energy_meV_per_magnetic_atom": -0.1}, {"order": "no moments", "energy_meV_per_magnetic_atom": 0}], "dimensions_of_bonding": 3, "is_polar": false, "nearest_neighbours_Å": {"Co–Ge": 2.42, "Zr–Co": 2.84}, "neighbours": {"Zr": "9 Co (3 at 2.84 and 6 at 2.88 Å), 4 Zr (1 at 2.86 and 3 at 3.06 Å) and 3 Ge at 2.94 Å", "Co": "2 Ge at 2.42 Å, 4 Co at 2.50 Å and 6 Zr (2 at 2.84 and 4 at 2.88 Å) [icosahedron]", "Ge": "6 Co at 2.42 Å and 6 Zr at 2.94 Å [icosahedron]"}, "lowest_mixture_of_other_formulas": [{"formula": "Zr6Co23", "space_group": "Fm-3m", "share_of_atoms": 0.552, "formation_energy_eV_per_atom": -0.195, "structure_is_from": "the Materials Project"}, {"formula": "Zr3Ge2", "space_group": "P4/mbm", "share_of_atoms": 0.262, "formation_energy_eV_per_atom": -0.894, "structure_is_by_analogy": true}, {"formula": "ZrCoGe", "space_group": "Pnma", "share_of_atoms": 0.186, "formation_energy_eV_per_atom": -0.682, "structure_is_from": "the Materials Project"}], "energy_above_that_mixture_meV_per_atom": 119}, "structure": {"cell": {"a": 5.009, "c": 11.617}, "sites": [["Zr", "6c", 0, 0, 0.3771], ["Co", "9d", 0.5, 0, 0.5], ["Ge", "3a", 0, 0, 0]], "relaxed_in": "r²SCAN", "before_relaxation": {"source": "a calculated one from the Alexandria database", "space_group": "R-3m", "cell": {"a": 5.042, "c": 11.754}, "sites": [["Zr", "6c", 0, 0, 0.3769], ["Co", "9d", 0.5, 0, 0.5], ["Ge", "3a", 0, 0, 0]]}}, "notes_on_the_results": {"notes": ["Another structure of this formula, one built by analogy with a form of Zr₂Fe₃Ge, in space group P6_3/mmc, lies 24 meV per atom below the crystal. That structure has a formation energy of −0.374 eV per atom and 14.0 Å³ per atom, and is listed with 12 atoms in its primitive cell. On its own mesh of k-points, that structure's gap is zero in r²SCAN.", "This is the lowest state found from seven collinear starts. The list's distances and energies, per magnetic atom, are from rougher runs with fewer k-points, on the structure relaxed from parallel spins. The differences below zero are too small for those runs to tell, and the lowest had no final run. The list leaves out further states, from +37 up. The atoms that count as magnetic here are 1/3 of the Co."]}, "run_times": {"relaxation_and_ground_state": ["The learned potential PET-OMat, first guess at the structure, which DFT may not use (6 atoms): 11 s on 4 vCPUs (AMD EPYC).", "r²SCAN single point, 10 runs: from 5 s (6 atoms, 432 k-points, light settings) to 24 s (6 atoms, 432 k-points, spin-polarised, light settings) on 4 vCPUs, summing to 2.0 min.", "r²SCAN single point, 3 runs (12 atoms, spin-polarised, light settings): from 18 s (216 k-points) to 22 s (256 k-points) on 16 vCPUs (AMD EPYC), summing to 59 s.", "r²SCAN relaxation (6 atoms, 8×8×8 k-mesh, 6 steps): 13 s on 4 vCPUs (AMD EPYC).", "r²SCAN relaxation, 2 runs (12 atoms, 256 k-points, spin-polarised, 2 steps): 9 to 10 s each on 16 vCPUs (AMD EPYC).", "r²SCAN single point with band energies (6 atoms, 8×8×8 k-mesh, bands at 278 k-points): 13 s on 4 vCPUs (AMD EPYC).", "Together these used 31 vCPU-minutes."]}}